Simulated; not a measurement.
{"formula": "Rb2AgNp3O12", "space_group": "R-3m", "property": "effective masses", "method": {"name": "r²SCAN without spin–orbit coupling or phonons, as the bare bands' conductivity masses, averaged over each edge's carriers at 300 K", "program": "The DFT code and BoltzTraP2 26.3.1"}, "notes": ["A carrier's mass is the harmonic mean over directions.", "The distance to the next band is the least at one k-point, among the states within 0.1 eV of the edge.", "A density-of-states mass gives the effective density of states at 300 K, and can lie under the conductivity mass where a band isn't parabolic.", "Values are capped at 50 mₑ. A heavier mass is only rough, and the interpolation's noise can make it far too light.", "In reality an actinide's 5f bands are much changed by spin–orbit coupling and by correlation, which are left out, so the figures for any edge that is made of them are only a rough guide.", "Coordinates of k are in the reciprocal axes of the conventional cell.", "The remaining notes are on the crystal's structure and ground state.", "Where empty 5f levels set the gap, that in r²SCAN can be far narrower than a hybrid functional's, and we haven't tested it against measurement.", "With spin–orbit coupling a gap in r²SCAN is usually too narrow, so it needn't be nearer the real one than the gap without."], "caution": "Some of these results are doubtful; see the notes after them.", "values": {"electron_mass_mₑ": 32, "electron_masses_by_direction_mₑ": {"in the ab plane": 22, "along c": "over 50"}, "electron_density_of_states_mass_mₑ": 19, "effective_density_of_conduction_states_at_300_K_per_cm3": 2.1e+21, "conduction_bottom_at": "Γ", "distance_to_the_next_conduction_band_eV": 0.0, "hole_mass_mₑ": 9.4, "hole_masses_by_direction_mₑ": {"in the ab plane": 8.8, "along c": 11}, "hole_density_of_states_mass_mₑ": 6.1, "effective_density_of_valence_states_at_300_K_per_cm3": 3.7e+20, "valence_top_at": "zone-boundary point k = (0, 0, 1.5)", "distance_to_the_next_valence_band_eV": 0.0}, "structure": {"cell": {"a": 8.03, "c": 17.025}, "sites": [["Rb", "6c", 0, 0, 0.3853], ["Ag", "3a", 0, 0, 0], ["Np", "9d", 0.5, 0, 0.5], ["O", "18h", 0.1283, 0.8717, 0.1714], ["O", "18h", 0.1605, 0.8395, 0.9407]], "relaxed_in": "r²SCAN", "starting_structure": "a calculated one from the Alexandria database"}, "ground_state": {"method": "r²SCAN", "program": "dft", "energy_above_hull_meV_per_atom": 53, "magnetic_order": "none"}, "notes_on_the_results": {"notes": ["Electrons, whose edge lies at Γ: 22.2 mₑ in the ab plane and 210 along c, with a harmonic mean of 31.7. Their density-of-states mass, with all bands and valleys, is 18.9 mₑ. At the edge's own wavevector, the next band lies 0.04 eV higher. Among the states within 0.1 eV of the edge, that vertical distance falls to zero.", "HSE06 puts the valence top near k = (0.39, 0.2, 0.44), so the holes' masses may differ from these.", "The gap of these bands, 1.12 eV, is well under HSE06's with spin–orbit coupling, 2.10, so their edges may be other states than the real ones, or have other shapes."], "on_the_method": {"known_error": "We have no test on bands as narrow as its electrons' and holes', whose masses depend strongly on the functional, and whose real carriers often hop as small polarons."}}, "run_times": {"this_property": ["r²SCAN single point with band energies (18 atoms, 50 k-points, bands at 26 k-points): 53 s on 4 vCPUs (Intel Xeon).", "r²SCAN single point with band energies, 3 runs (18 atoms, 50 k-points): from 31 s (bands at 145 k-points) to 56 s (bands at 320 k-points) on 16 vCPUs (Intel Xeon), summing to 2.0 min.", "BoltzTraP2, band interpolation and Boltzmann transport (18 atoms, 8 bands, 135 irreducible k-points): 5 s on 4 vCPUs (Intel Xeon).", "Together these used 36 vCPU-minutes."]}}